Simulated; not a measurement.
{"formula": "TaVMo2B4", "space_group": "Amm2", "property": "orbital make-up of the electronic states", "method": {"name": "r²SCAN, with Löwdin's projections of the states", "program": "our DFT code", "known_error": "In our tests on 61 crystals, our DFT code and VASP agreed within 0.05 eV on a centre and 1 point on a share nine times in ten, but another choice of orbitals often changes a share by 10 to 60% of itself, and typically moves a centre by 0.1 eV, or by 0.3 for an early metal's d and 0.7 for a metal's p."}, "notes": ["Our DFT code projects the states on free atoms' orbitals, made orthogonal by Löwdin's method, and our own script averages over energy, so counts and shares are approximate.", "A shell's centre is the mean energy of the middle 80% of its filled states, over all its element's atoms, and its marks are the means around their 10% and 90% points. Its count includes its share of the bonds, so a formally empty shell has one too.", "Energies are from the Fermi level, and states are counted down to −17 eV. A shell may have gaps between its marks, so its centre is a mean and needn't be a level. Weight in a distant band can pull a mark far out, and the centre too.", "Densities of states are of both spins, and are converged to about 5%, except beside narrow peaks and in dips. Those at the Fermi level are averaged over about 0.1 eV, so beside a steep edge they take in its tail.", "The rest of the states lies in shells that aren't named, such as most elements' outer s, or in no orbital, as between the atoms. Most metals' empty p shells aren't projected on, so their neighbours' counts and shares take in part of that weight.", "These states are calculated without spin–orbit coupling, which would split Ta 5d."], "structure": {"cell": {"a": 6.141, "b": 3.167, "c": 8.414}, "sites": [["Ta", "2a", 0, 0, 0], ["V", "2b", 0.5, 0, 0.0018], ["Mo", "4c", 0.2559, 0, 0.2919], ["B", "2a", 0, 0, 0.7075], ["B", "2b", 0.5, 0, 0.7022], ["B", "4c", 0.2571, 0, 0.5836]], "relaxed_in": "r²SCAN", "starting_structure": "a calculated one, made by putting other elements into a structure from the Materials Project or the Crystallography Open Database and relaxing it with the learned potential PET-OMat"}, "values": {"filled_shells": {"Ta 5d": {"electrons_per_atom": 3.9, "centre_eV": -3.94, "lower_mark_eV": -8.3, "upper_mark_eV": -1.2}, "V 3d": {"electrons_per_atom": 3.8, "centre_eV": -2.66, "lower_mark_eV": -6.0, "upper_mark_eV": -0.4}, "Mo 4d": {"electrons_per_atom": 5.2, "centre_eV": -3.66, "lower_mark_eV": -7.5, "upper_mark_eV": -1.1}, "B 2p": {"electrons_per_atom": 2.5, "centre_eV": -5.16, "lower_mark_eV": -9.4, "upper_mark_eV": -2.6}}, "states_at_the_fermi_level_per_eV_per_atom": 0.44, "mean_states_per_eV_per_atom_in_ranges_from_the_fermi_level": {"−1.5 to 0 eV": 0.26, "−0.3 to 0 eV": 0.37, "0 to 0.3 eV": 0.45, "0 to 1.5 eV": 0.51}, "shares_at_the_fermi_level_percent": {"Mo 4d": 37, "V 3d": 36, "Ta 5d": 13, "B 2p": 10, "the rest": 3}, "states_at_the_fermi_level_per_eV_per_atom_of_its_element": {"Ta 5d": 0.47, "V 3d": 1.28, "Mo 4d": 0.66, "B 2p": 0.092}}, "ground_state": {"method": "r²SCAN", "program": "our DFT code", "energy_above_hull_meV_per_atom": 12, "magnetic_order": "none"}, "notes_on_the_results": {"notes": ["Within 1.5 eV of the Fermi level the density of states, per eV and atom and averaged over about 0.1 eV, is highest (0.67) at +1.30 eV. Within 1.5 eV of the Fermi level it is lowest (0.15) at −0.95 eV."]}, "run_times": {"this_property": ["Our DFT code, r²SCAN single point with density of states (8 atoms, 864 k-points, 5,324-point k-mesh for the density of states): 33 s on 16 vCPUs (AMD EPYC)."]}}